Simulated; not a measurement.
{"formula": "BiFeO4", "space_group": "Cmmm", "property": "magnetic ground state among collinear orders", "method": {"name": "r²SCAN+U (U = 2.5 eV on Fe)", "program": "dft", "known_error": "On oxides and halides with a U in our tests, it told rightly whether a magnet has a net moment or is an antiferromagnet in 158 of 184, missed measured ordered moments by 0.3 μB on average, and gave an order to 10 of 11 that really have none. Its competing phases and elements may have used any of our builds. Put on one zero, their energies agreed within 0.13 meV per atom in nine of ten, but about one magnetic run in fifty ended in another state."}, "notes": ["The moments are spins alone, and a site's is that within a sphere whose radius is about 0.4 of its atom's shortest bond.", "A label such as O2 counts that element's sites, in the structure's order.", "The values with spin–orbit coupling rest on a further run, with no atom moved and the spins started along c. All the others leave it out.", "In our tests on oxides, the gap in r²SCAN with a U missed measured ones by 0.5 eV on average, and was about as often too wide as too narrow."], "caution": "Some of these results are doubtful; see the notes after them.", "structure": {"cell": {"a": 6.603, "b": 6.774, "c": 3.243}, "sites": [["Bi", "2a", 0, 0, 0], ["Fe", "2c", 0.5, 0, 0.5], ["O", "4g", 0.3143, 0, 0], ["O", "4j", 0, 0.203, 0.5]], "relaxed_in": "r²SCAN+U (U = 2.5 eV on Fe)", "starting_structure": "a calculated one from the Alexandria database"}, "values": {"magnetic_order": "antiferromagnetic", "kind_of_order_is_decided_in_this_method": true, "net_moment_μB_per_formula_unit": 0.0, "site_moments_μB": {"Fe": [4.0, -4.0], "O2": [0.04, -0.04]}, "with_spin_orbit": {"sizes_of_spin_moments_μB": {"Fe": 4.0}}, "without_it_on_the_same_k_points": {"sizes_of_spin_moments_μB": {"Fe": 4.0}}, "list_of_orders": [{"order": "the ground state's order (spins opposed in all of the Fe–Fe pairs at 3.24 Å, half at 4.74 Å and all at 6.62 Å)", "energy_meV_per_magnetic_atom": -69}, {"order": "spins opposed in all of the Fe–Fe pairs at 3.24 Å, half at 4.74 Å and none at 6.62 Å", "energy_meV_per_magnetic_atom": -67}, {"order": "spins opposed in all of the Fe–Fe pairs at 3.24 Å, 1/4 at 4.74 Å and half at 6.62 Å", "energy_meV_per_magnetic_atom": -65}, {"order": "spins opposed in all of the Fe–Fe pairs at 3.24 Å, none at 4.74 Å and none at 6.62 Å", "energy_meV_per_magnetic_atom": -62}, {"order": "parallel spins", "energy_meV_per_magnetic_atom": 0}]}, "ground_state": {"method": "r²SCAN+U", "program": "dft", "energy_above_hull_meV_per_atom": 42}, "notes_on_the_results": {"notes": ["By their coarse meshes of k-points, the list's energies can be several meV off.", "Spins are opposed in all of the Fe–Fe pairs at 3.24 Å. The spins form alternating (111) layers, 2.7 Å apart.", "This is the lowest state found from 11 collinear starts. The list's distances and energies, per Fe, are from rougher runs with fewer k-points, on the structure relaxed from parallel spins. With the two compared states relaxed and with the full k-points, this state lies 71 meV per Fe below parallel spins. The list leaves out further states, from −43 up. In the list, the state at 0 is a metal."]}}